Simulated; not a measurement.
{"formula": "Cs2ZnZr2F12·6H2O", "space_group": "P2_1/c", "property": "Bader charges", "method": {"name": "r²SCAN, with Bader's analysis of the density", "program": "our DFT code", "known_error": "In our tests on over 100 crystals, our DFT code's and VASP's mean charges of an element differed by 0.01 e in the median, and by about 0.3 e at most, in perchlorates, where our DFT code's match a calculation with all the electrons."}, "notes": ["A Bader charge is not an oxidation state: in a salt it's usually smaller, and in an alloy it also counts how the atoms share the space.", "Our own script averages the atoms' charges, and gives any maximum of the density on a bond between two like atoms of a non-metal or metalloid to those atoms.", "The remaining notes are on the crystal's structure and ground state.", "The gap in r²SCAN is typically 20 to 30% too narrow, by our tests."], "structure": {"cell": {"a": 6.927, "b": 10.362, "c": 13.235, "beta": 115.96}, "sites": [["Cs", "4e", 0.4186, 0.2109, 0.4295], ["Zn", "2a", 0, 0, 0], ["Zr", "4e", 0.1734, 0.0157, 0.6501], ["O", "4e", 0.0753, 0.6211, 0.6389], ["O", "4e", 0.1538, 0.6212, 0.4299], ["O", "4e", 0.2872, 0.1047, 0.083], ["H", "4e", 0.0533, 0.6857, 0.3808], ["H", "4e", 0.1071, 0.5787, 0.7102], ["H", "4e", 0.1651, 0.6987, 0.6562], ["H", "4e", 0.2093, 0.5719, 0.3852], ["H", "4e", 0.2783, 0.1733, 0.1314], ["H", "4e", 0.4212, 0.0578, 0.1256], ["F", "4e", 0.0164, 0.6126, 0.0085], ["F", "4e", 0.0898, 0.007, 0.3232], ["F", "4e", 0.1664, 0.211, 0.686], ["F", "4e", 0.3028, 0.6636, 0.1997], ["F", "4e", 0.3396, 0.0242, 0.8243], ["F", "4e", 0.4228, 0.0525, 0.6188]], "relaxed_in": "r²SCAN", "starting_structure": "a measured one from the Crystallography Open Database"}, "values": {"mean_charges_e": {"Cs": 0.94, "Zn": 1.46, "Zr": 2.87, "O": -1.25, "H": 0.65, "F": -0.78}, "mean_basin_volumes_Å3": {"Cs": 35.3, "Zn": 8.9, "Zr": 9.5, "O": 17.9, "H": 1.8, "F": 16.0}}, "ground_state": {"method": "r²SCAN", "program": "our DFT code", "energy_above_hull_meV_per_atom": 0, "magnetic_order": "none"}, "run_times": {"this_property": ["Our DFT code, r²SCAN single point with Bader charges (70 atoms, 54 k-points): 37 s on 16 vCPUs (AMD EPYC)."]}}